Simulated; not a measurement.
{"formula": "La2GeWO8", "space_group": "I-4", "property": "spin–orbit splittings at the band edges", "method": {"name": "r²SCAN with spin–orbit coupling", "program": "dft", "known_error": "In our tests on 11 semiconductors with no atom heavier than tellurium, r²SCAN's split-off energies were typically 5% under the measured ones (in Carrier and Wei, arXiv:cond-mat/0403409), while its gaps are usually too narrow, and its spin splittings have had only one test against measurement (Sakano et al., arXiv:1205.3005)."}, "notes": ["The bands, and so the gap, were made self-consistent with spin–orbit coupling, with no atom moved.", "Coordinates of k are in the reciprocal axes of the conventional cell.", "The remaining notes are on the crystal's structure and ground state.", "In a wide-gap oxide of Ti, V, Nb, Ta, Mo or W, the gap in r²SCAN is typically 0 to 15% below the measured edge of absorption, by our tests."], "values": {"r²SCAN_gap_without_the_coupling_eV": 3.54, "r²SCAN_gap_with_the_coupling_eV": 3.51, "valence_top_at": "near k = (0.38, 0.12, 1)", "conduction_bottom_at": "near k = (0.5, 0.48, 0.02)", "valence_spin_splitting_meV": 19, "conduction_spin_splitting_meV": 4, "conduction_spin_splitting_coefficient_α_eV_Å": 0.09}, "structure": {"cell": {"a": 5.301, "c": 11.676}, "sites": [["La", "2a", 0, 0, 0], ["La", "2c", 0, 0.5, 0.25], ["Ge", "2b", 0, 0, 0.5], ["W", "2d", 0, 0.5, 0.75], ["O", "8g", 0.1419, 0.2506, 0.8301], ["O", "8g", 0.153, 0.7652, 0.4156]], "relaxed_in": "r²SCAN", "starting_structure": "a guess, made by putting other elements into another crystal's structure, and relaxing or resizing it with learned potentials"}, "ground_state": {"method": "r²SCAN", "program": "dft", "energy_above_hull_meV_per_atom": 0, "magnetic_order": "none"}, "notes_on_the_results": {"notes": ["Without the coupling, neither edge is a threefold level that lies clear of the other bands, so no split-off energy is given.", "Spins at the valence edge: the band's two branches lie 19 meV apart. The edge is a valley away from the k-points at which time reversal makes them meet, so it has no linear coefficient.", "Spins at the conduction edge: the band's two branches lie 4.0 meV apart. The edge lies 0.027 Å⁻¹ from the zone-boundary point k = (0.5, 0.5, 0), where time reversal makes them meet, and under 1 meV lower than the band there. Near that point they part by 2αk, with a linear coefficient α of 0.09 eV Å roughly along [1 2 0], 0.06 roughly along [2 −1 0], and next to nothing at right angles to both. The spins turn the opposite way to k as k goes round the point, in Dresselhaus's pattern. Their component along any one axis makes up at most 67% of their squared length, with each direction of k weighted by its splitting squared. The points that are equivalent to it, or nearly, have other axes, and over them all the share is 50%. Rashba's pattern makes up 2% of the spins' squared length, with the same weights."]}, "run_times": {"this_property": ["r²SCAN+SOC single point with band energies (12 atoms, 75 k-points, with a search for the band edges over many further k-points): 23 s on 16 vCPUs (AMD EPYC)."]}}